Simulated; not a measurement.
{"material": "amorphous Hf₅₂La₄₈ oxide", "family": "amorphous high-κ oxides", "design": {"base": "Hf", "second": "La", "second_percent": 48, "third": null, "third_percent": 0, "fourth": null, "fourth_percent": 0, "nitrogen": 0}, "nominal_atomic_percent": {"Hf": 18.84, "La": 17.39, "O": 63.77}, "method": "One cell of this glass, which learned potentials quenched from the melt and DFT then relaxed. One cell's values scatter about the glass's. Springs kept the hot anions from pairing. So fast a quench leaves more disorder than a real glass has, and the composition may really crystallise or unmix. VASP then calculated the cells in r²SCAN+rVV10 at one k-point, without spin. A cell counts as relaxed if no force is over 0.15 eV/Å. A learned potential proposes how the ions follow a strain or a field, and directions in which it slides are pinned. That can leave one cell's modulus a fifth too high. The moduli are Voigt's averages, an upper bound. Neighbours are counted within 1.32 times the cation's usual distance to its three nearest anions, and their means are over the cations. The mean bond length averages each kind of bond's median. The formation energy is from the elements' crystals and molecules, whose runs had their own cutoff and k-meshes, with no correction. The electrons' responses are plain r²SCAN's. The spectrum is of independent electrons on a finer mesh, with the empty bands raised by HSE06's shift. Tauc's line is fitted where α is 30,000 to 200,000 per cm, and no gap is given where it ends well below the cells' lowest transitions. The index is at 633 nm, from ε∞ in a finite field, with that spectrum's dispersion.", "check_against_measurements": {"summary": "Against measurements on dense films and bulk glasses of oxides and oxynitrides, this method's mean error, and its root-mean-square error in a change, were: density 1% low and 5% (45 cases); Young's modulus 18% low and 21% (29 cases); index 1% high and 3% (34 cases); dielectric constant κ 3% low and 37% (76 cases); Tauc gap 13% low and 23% (31 cases, and 1 with no value). Over amorphous materials of all sorts, they were 1% high and 2% for 50 bond lengths, and 1% high and 13% for 53 coordination numbers. No formation energy or thermal conductivity was compared.", "properties": {"density": {"bar": "met", "least_change_taken_as_resolved": "12%"}, "Young's modulus": {"bar": "missed, with an error in a change of 21% (23% among films), against a bar of 11% and 64% for predicting no change", "least_change_taken_as_resolved": "26%"}, "refractive index": {"bar": "missed, with an error in a change of 4.1% among films, against a bar of 3.5% and 19% for predicting no change", "least_change_taken_as_resolved": "7%"}, "dielectric constant κ": {"bar": "missed, with an error in a change of 37% (45% among films), against a bar of 15% and 90% for predicting no change", "least_change_taken_as_resolved": "57%"}, "Tauc gap": {"bar": "missed, with an error in a change of 23%, against a bar of 9% and 39% for predicting no change", "least_change_taken_as_resolved": "26%"}, "mean bond length": {"bar": "missed, with an error in a change of 2.7% among films, against a bar of 2% and 22% for predicting no change", "least_change_taken_as_resolved": "4%"}, "mean coordination number": {"bar": "missed, with an error in a change of 13% (15% among films), against a bar of 10% and 69% for predicting no change", "least_change_taken_as_resolved": "17%"}}}, "known_limit": "In the comparison with measurements, five of nine films with much La or Zr had a calculated κ of 1.6 to 1.8 times the measured one, though two of LaLuO₃ had a third too little. So a rise in κ that comes from adding either may not be real.", "atoms_in_the_cell": {"Hf": 19, "La": 18, "O": 65}, "density_g_per_cm3": 7.619, "youngs_modulus_gpa": 77.768, "mean_coordination": 6.514, "mean_bond_length_angstrom": 2.302, "formation_energy_ev_per_atom": -3.75, "static_dielectric_constant": 24.689, "refractive_index": 2.051, "tauc_gap_ev": 5.476, "bulk_modulus_gpa": 86.007, "shear_modulus_gpa": 28.818, "electronic_dielectric_constant": 4.088, "hse06_gap_between_levels_at_gamma_ev": 5.155, "failures": [], "structure_from_the_learned_potential": {"cubic_cell_side_angstrom": 11.515, "positions_angstrom": {"Hf": [[5.472, 11.167, 1.681], [10.415, 2.282, 11.289], [0.388, 8.115, 6.523], [9.049, 6.213, 5.17], [1.339, 1.831, 6.696], [3.838, 7.977, 1.455], [7.812, 0.021, 4.05], [3.84, 4.727, 3.107], [6.559, 11.352, 7.368], [4.983, 2.784, 7.99], [3.12, 0.164, 9.499], [0.694, 4.913, 4.427], [1.69, 8.571, 9.623], [6.111, 5.916, 7.416], [9.958, 7.921, 10.96], [2.482, 10.413, 4.073], [7.03, 7.249, 1.755], [1.648, 3.171, 9.894], [3.662, 2.238, 1.174]], "La": [[7.791, 4.79, 10.362], [2.676, 5.345, 7.093], [4.374, 5.176, 10.696], [8.734, 2.756, 6.795], [10.69, 11.246, 8.796], [10.844, 5.233, 8.601], [9.813, 4.9, 2.07], [11.126, 1.166, 3.85], [7.065, 1.422, 10.424], [6.016, 8.923, 10.253], [10.581, 8.593, 3.147], [4.293, 1.669, 4.702], [6.916, 3.323, 2.596], [8.984, 10.677, 0.768], [1.188, 5.84, 0.447], [6.296, 8.488, 4.823], [3.783, 9.101, 7.023], [1.324, 10.865, 0.973]], "O": [[5.518, 1.52, 0.83], [4.568, 9.711, 0.673], [3.031, 2.924, 2.975], [6.303, 6.539, 9.262], [9.253, 3.455, 9.182], [3.329, 2.315, 9.23], [10.986, 1.126, 6.761], [8.108, 0.633, 8.191], [0.55, 4.474, 2.503], [6.732, 3.977, 7.351], [2.548, 9.079, 2.529], [4.915, 4.006, 1.412], [0.108, 9.165, 8.144], [11.382, 4.088, 10.959], [0.219, 7.283, 10.182], [3.627, 9.665, 9.305], [7.364, 10.543, 5.665], [6.006, 9.487, 7.862], [8.48, 4.668, 3.981], [2.634, 7.788, 11.271], [4.504, 4.798, 8.244], [0.602, 10.687, 3.269], [2.127, 5.19, 9.659], [3.606, 0.27, 2.518], [5.32, 7.486, 2.914], [4.676, 6.987, 6.459], [6.279, 1.102, 3.301], [1.325, 10.472, 10.186], [8.64, 3.028, 0.604], [3.139, 6.079, 1.741], [8.838, 1.673, 4.531], [2.09, 0.294, 7.825], [7.554, 5.445, 1.264], [0.485, 3.11, 5.152], [7.394, 6.858, 6.139], [5.872, 3.358, 9.924], [3.422, 2.834, 6.583], [9.445, 10.809, 3.189], [9.455, 9.615, 10.081], [2.002, 0.736, 4.997], [8.187, 7.519, 3.458], [5.339, 3.954, 4.144], [0.355, 1.599, 10.008], [10.516, 6.829, 1.176], [9.531, 4.956, 6.646], [10.73, 6.222, 3.926], [10.925, 9.402, 0.898], [9.232, 6.428, 9.831], [1.716, 9.075, 5.411], [1.002, 3.473, 7.941], [11.093, 1.274, 1.373], [10.16, 8.129, 5.569], [2.864, 0.833, 11.419], [2.606, 5.372, 4.602], [5.208, 0.594, 8.868], [5.46, 7.168, 0.288], [0.512, 6.09, 6.387], [2.637, 3.622, 0.139], [8.072, 8.334, 0.472], [6.772, 10.903, 11.504], [4.314, 10.273, 5.021], [5.897, 1.537, 6.49], [9.334, 0.75, 10.635], [2.176, 7.638, 7.875], [6.796, 10.105, 2.791]]}}, "structure_relaxed_by_dft": {"cubic_cell_side_angstrom": 11.474, "positions_angstrom": {"Hf": [[5.42, 11.134, 1.634], [10.287, 2.32, 11.158], [0.419, 8.069, 6.514], [9.093, 6.214, 5.214], [1.304, 1.801, 6.666], [3.789, 7.958, 1.439], [7.742, 11.435, 3.987], [3.947, 4.806, 3.133], [6.54, 11.3, 7.306], [4.96, 2.776, 7.935], [3.105, 0.151, 9.452], [0.713, 4.872, 4.388], [1.722, 8.521, 9.574], [6.107, 5.886, 7.397], [9.952, 7.905, 10.944], [2.447, 10.401, 4.011], [6.984, 7.267, 1.797], [1.663, 3.087, 9.903], [3.691, 2.309, 1.189]], "La": [[7.711, 4.771, 10.435], [2.638, 5.272, 7.071], [4.333, 5.237, 10.618], [8.722, 2.753, 6.685], [10.582, 11.189, 8.751], [10.834, 5.187, 8.655], [9.772, 4.952, 2.087], [11.037, 1.23, 3.768], [7.006, 1.408, 10.332], [5.977, 8.898, 10.18], [10.674, 8.613, 3.137], [4.243, 1.65, 4.675], [6.972, 3.294, 2.699], [8.918, 10.622, 0.769], [1.196, 5.79, 0.449], [6.291, 8.383, 4.868], [3.75, 9.093, 6.955], [1.249, 10.996, 0.92]], "O": [[5.498, 1.521, 0.782], [4.462, 9.707, 0.631], [3.095, 3.0, 2.999], [6.265, 6.526, 9.248], [9.218, 3.336, 9.376], [3.319, 2.278, 9.132], [10.898, 1.112, 6.751], [8.104, 0.624, 8.103], [0.497, 4.341, 2.498], [6.738, 3.943, 7.343], [2.461, 9.059, 2.471], [4.949, 4.037, 1.441], [0.147, 9.14, 8.127], [11.402, 4.046, 10.906], [0.234, 7.251, 10.13], [3.641, 9.607, 9.238], [7.329, 10.471, 5.614], [5.99, 9.427, 7.781], [8.579, 4.595, 4.083], [2.72, 7.64, 11.145], [4.504, 4.786, 8.185], [0.572, 10.704, 3.232], [2.116, 5.133, 9.583], [3.54, 0.3, 2.465], [5.235, 7.418, 2.944], [4.706, 6.974, 6.402], [6.21, 1.055, 3.24], [1.394, 10.422, 10.151], [8.616, 3.049, 0.694], [3.085, 6.077, 1.777], [8.719, 1.668, 4.438], [2.124, 0.247, 7.747], [7.505, 5.45, 1.353], [0.439, 3.097, 5.169], [7.421, 6.825, 6.167], [5.81, 3.357, 9.895], [3.386, 2.828, 6.543], [9.399, 10.729, 3.173], [9.371, 9.541, 9.998], [1.949, 0.762, 4.944], [8.143, 7.426, 3.508], [5.409, 4.002, 4.204], [0.336, 1.53, 9.983], [10.586, 6.86, 1.204], [9.484, 4.952, 6.743], [10.758, 6.229, 3.912], [10.892, 9.412, 0.836], [9.215, 6.338, 9.914], [1.679, 9.035, 5.329], [0.979, 3.407, 7.955], [10.994, 1.282, 1.338], [10.149, 8.104, 5.561], [2.812, 0.979, 11.323], [2.611, 5.357, 4.583], [5.21, 0.562, 8.82], [5.458, 7.181, 0.318], [0.485, 6.037, 6.366], [2.674, 3.675, 0.131], [8.099, 8.293, 0.518], [6.711, 10.848, 11.438], [4.258, 10.342, 5.001], [5.872, 1.529, 6.447], [9.248, 0.716, 10.597], [2.182, 7.591, 7.815], [6.742, 10.011, 2.724]]}}, "run_times": ["melt and quench on the learned potential PET-MAD-S 1.6 (with VASP's single points, to correct its pressure), 6 runs (97 to 102 atoms): 5,860 to 18,963 s each on 4 vCPUs (AMD EPYC).", "r²SCAN+rVV10 relaxation in VASP, 6 runs (97 to 102 atoms): 567 to 8,546 s each on 16 vCPUs (AMD EPYC, Intel Xeon).", "r²SCAN response to a field in VASP, 4 runs (97 to 102 atoms): 1,999 to 4,645 s each on 16 vCPUs (AMD EPYC, Intel Xeon).", "r²SCAN+rVV10 force constants in VASP, 4 runs (97 to 102 atoms): 1,140 to 1,541 s each on 16 vCPUs (AMD EPYC, Intel Xeon).", "r²SCAN+rVV10 elastic constants in VASP, 6 runs (97 to 102 atoms): 1,437 to 6,897 s each on 16 vCPUs (AMD EPYC).", "HSE06 levels in VASP, 4 runs (97 to 102 atoms): 555 to 710 s each on 16 vCPUs (AMD EPYC).", "r²SCAN optical spectrum in VASP, 4 runs (97 to 102 atoms): 879 to 1,340 s each on 16 vCPUs (AMD EPYC, Intel Xeon)."]}